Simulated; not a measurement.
{"formula": "MnInO3", "space_group": "P2_1/m", "property": "band gap", "method": {"name": "HSE06, without phonons or spin–orbit coupling", "program": "dft", "known_error": "In our tests on 44 magnetic insulators of 3d metals, HSE06 missed the measured gap, mostly an edge of absorption, by 0.7 eV on average, and was usually too wide."}, "notes": ["HSE06's band edges were sought on its k-mesh, at points where the ground state's bands lie at or near their edges, and where its own levels pointed to a narrower gap. So a place that symmetry doesn't fix is usually taken from those bands, and is only rough.", "Excitations within a partly filled d shell can absorb light far below this gap.", "HSE06 with spin–orbit coupling isn't set up here for magnets.", "Spin–orbit coupling, which is left out, may change this gap.", "Coordinates of k are in the reciprocal axes of the conventional cell.", "The remaining notes are on the crystal's structure and ground state.", "Another structure of this formula, one from the Materials Project in space group P6_3cm, lies 65 meV per atom below the crystal.", "r²SCAN+U can choose the wrong magnetic order, or give one to a crystal that really has none."], "values": {"band_gap_eV": 2.76, "gap_type": "indirect", "valence_top_at": "near k = (0.5, 0.32, 0)", "conduction_bottom_at": "Γ", "least_direct_gap_eV": 3.28, "least_direct_gap_at": "Γ", "band_gap_with_spin_orbit_eV": null, "sizes_of_the_largest_moments_within_atomic_spheres_μB": {"Mn": 3.19}}, "measured": ["Measured on InMnO3 (P63cm): ordered moment 3.25 μB (for Mn, at 1.5 K, by neutron diffraction, on a powder).", "Measured on InMnO3 (hexagonal manganite, P63cm): ordered moment 3.25 μB (for Mn, 1.5 K, neutron powder diffraction)."], "structure": {"cell": {"a": 5.64, "b": 3.634, "c": 5.953, "beta": 104.39}, "sites": [["Mn", "2e", 0.2233, 0.25, 0.4951], ["In", "2e", 0.7538, 0.25, 0.0282], ["O", "2e", 0.1452, 0.25, 0.1627], ["O", "2e", 0.3804, 0.25, 0.8228], ["O", "2e", 0.8222, 0.25, 0.4799]], "relaxed_in": "r²SCAN+U (U = 1.7 eV on Mn)", "starting_structure": "a calculated one from the Alexandria database"}, "ground_state": {"method": "r²SCAN+U", "program": "dft", "energy_above_hull_meV_per_atom": 66, "band_gap_eV": 1.6, "magnetic_order": "antiferromagnetic"}, "run_times": {"this_property": ["HSE06 single point with band energies (10 atoms, 54 k-points, bands at 10 k-points, spin-polarised): 39 s on 16 vCPUs (Intel Xeon)."]}}